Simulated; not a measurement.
{"formula": "YTi2CoIr", "space_group": "I4mm", "property": "relaxed structure and formation energy", "method": {"name": "r²SCAN", "program": "dft", "known_error": "On alloys and other crystals with few anions or none in our tests, it missed measured formation enthalpies by 0.05 eV per atom and volumes by 1.5% on average. Its competing phases and elements may have used any of our builds. Put on one zero, their energies agreed within 0.13 meV per atom in nine of ten, but about one magnetic run in fifty ended in another state."}, "notes": ["A learned potential took the relaxation's first steps, and DFT finished it. No distortion of lower symmetry was looked for, except any that an order of spins or orbitals brings, so the crystal may be unstable against one.", "The values with spin–orbit coupling rest on a further run, with no atom moved. All the others leave it out.", "The hull is built from a list of measured and predicted phases of these elements, in the same method. Most of those were relaxed by a learned potential and then loosely by DFT, which in a few left the potential's cell as it was.", "In our tests the cohesive energies of 22 transition metals missed by 0.4 eV per atom on average, and a compound carries its elements' errors in proportion.", "The states at the Fermi level are averaged over about 0.1 eV.", "Our list of phases has no other structure of this formula, so none was compared.", "r²SCAN puts the magnetic metals Cr, Fe and Co too low in energy beside many of their compounds, so one that has been made can seem unstable, most of all where that element is among its competing phases. In our tests, the formation energies of CoSb, Co₂P, Zr₂Co, HfCo₂, FeGe, FeSi and Cr₃Si lay about 0.1 to 0.2 eV per atom above measured ones, but those of Pt's alloys with Cr or Fe (CrPt₃, FePt, FePt₃ and Fe₃Pt) lay about as far below."], "structure": {"cell": {"a": 4.188, "c": 10.197}, "sites": [["Y", "2a", 0, 0, 0], ["Ti", "4b", 0, 0.5, 0.2494], ["Co", "2a", 0, 0, 0.6286], ["Ir", "2a", 0, 0, 0.3952]], "relaxed_in": "r²SCAN", "before_relaxation": {"source": "a calculated one from the Open Quantum Materials Database", "space_group": "I4mm", "cell": {"a": 4.191, "c": 10.312}, "sites": [["Y", "2a", 0, 0, 0], ["Ti", "4b", 0, 0.5, 0.2482], ["Co", "2a", 0, 0, 0.6283], ["Ir", "2a", 0, 0, 0.3919]]}}, "values": {"formation_energy_eV_per_atom": -0.556, "energy_above_hull_meV_per_atom": 94, "cohesive_energy_eV_per_atom": 5.62, "band_gap_eV": 0.0, "states_at_fermi_level_per_eV_per_atom": 0.68, "unenhanced_sommerfeld_coefficient_mJ_per_K2_per_mol_of_atoms": 1.6, "density_g_per_cm3": 8.09, "volume_Å3_per_atom": 17.89, "magnetic_order": "none", "formation_energy_with_spin_orbit_eV_per_atom": -0.557, "band_gap_with_spin_orbit_eV": 0.0, "states_at_fermi_level_with_spin_orbit_per_eV_per_atom": 0.7, "dimensions_of_bonding": 3, "is_polar": true, "nearest_neighbours_Å": {"Co–Ir": 2.38, "Ti–Co": 2.43, "Y–Ir": 3.15}, "neighbours": {"Y": "4 Ir at 3.15 Å, 4 Co at 3.24 Å and 8 Ti (4 at 3.29 and 4 at 3.30 Å)", "Ti": "2 Co at 2.43 Å, 2 Ir at 2.57 Å, 4 Ti at 2.96 Å and 4 Y (2 at 3.29 and 2 at 3.30 Å) [distorted cuboctahedron]", "Co": "1 Ir at 2.38 Å, 4 Ti at 2.43 Å and 4 Y at 3.24 Å", "Ir": "1 Co at 2.38 Å, 4 Ti at 2.57 Å and 4 Y at 3.15 Å"}, "lowest_mixture_of_other_formulas": [{"formula": "YTiIr", "space_group": "Pnma", "share_of_atoms": 0.6, "formation_energy_eV_per_atom": -0.811, "structure_is_from": "our own calculations"}, {"formula": "TiCo", "space_group": "Pm-3m", "share_of_atoms": 0.4, "formation_energy_eV_per_atom": -0.408, "structure_is_from": "the Materials Project"}], "energy_above_that_mixture_meV_per_atom": 94}, "notes_on_the_results": {"notes": ["The formation energy is relative to hcp Y (ferromagnetic in r²SCAN, unlike the real metal; the moments lower that metal by about 40 meV per Y atom), ω-Ti (lower in r²SCAN than its usual form), ferromagnetic fcc Co (lower in r²SCAN than its usual form) and fcc Ir.", "No lower state came from starting with parallel or opposed spins."]}, "run_times": {"relaxation_and_ground_state": ["The learned potential PET-OMat, first guess at the structure, which DFT may not use (5 atoms): 9 s on 4 vCPUs (AMD EPYC).", "r²SCAN single point, 8 runs: from 10 s (5 atoms, 512 k-points, light settings) to 54 s (10 atoms, 256 k-points, spin-polarised, light settings) on 4 vCPUs (AMD EPYC), summing to 3.1 min.", "r²SCAN single point (10 atoms, 256 k-points, spin-polarised, light settings): 20 s on 16 vCPUs (AMD EPYC).", "r²SCAN relaxation (5 atoms, 512 k-points, 6 steps): 15 s on 4 vCPUs (AMD EPYC).", "r²SCAN single point with band energies (5 atoms, 512 k-points, bands at 210 k-points): 17 s on 4 vCPUs (AMD EPYC).", "r²SCAN single point with density of states (5 atoms, 243 k-points, 1,944-point k-mesh for the density of states): 16 s on 4 vCPUs (AMD EPYC).", "r²SCAN+SOC single point with density of states (5 atoms, 243 k-points, 1,944-point k-mesh for the density of states): 14 s on 16 vCPUs (AMD EPYC).", "Together these used 25 vCPU-minutes."]}}